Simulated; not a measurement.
{"formula": "Mg30ZnCoO32", "space_group": "P4/mmm", "property": "electric field gradients and quadrupole couplings", "method": {"name": "r²SCAN+U (U = 2.3 eV on Co)", "program": "dft", "known_error": "In our tests on 74 crystals, none a known magnet or with a U, 83 quadrupole couplings lay typically 10% from the measured ones, but small ones can be far off, and in four salts with nearly degenerate d orbitals Fe's Mössbauer splittings were mostly 1.6 to 3 times too large."}, "notes": ["The gradients are for atoms at rest. Vzz is the tensor's principal value of largest size. A coupling is the size of eQVzz/h, for the isotope's tabulated quadrupole moment Q (Stone, IAEA, INDC(NDS)-0833, 2021). A site's number counts its element's sites in the structure's order.", "The remaining notes are on the crystal's structure and ground state.", "In our tests on oxides, the gap in r²SCAN with a U missed measured ones by 0.5 eV on average, and was about as often too wide as too narrow.", "r²SCAN+U can choose the wrong magnetic order, or give one to a crystal that really has none."], "caution": "Some of these results are doubtful; see the notes after them.", "structure": {"cell": {"a": 8.417, "c": 8.417}, "sites": [["Mg", "1a", 0, 0, 0], ["Mg", "1c", 0.5, 0.5, 0], ["Mg", "2e", 0, 0.5, 0.5], ["Mg", "2f", 0, 0.5, 0], ["Mg", "4j", 0.25, 0.25, 0], ["Mg", "4k", 0.25, 0.25, 0.5], ["Mg", "8s", 0.25, 0, 0.2501], ["Mg", "8t", 0.25, 0.5, 0.2501], ["Zn", "1b", 0, 0, 0.5], ["Co", "1d", 0.5, 0.5, 0.5], ["O", "2g", 0, 0, 0.2471], ["O", "2h", 0.5, 0.5, 0.247], ["O", "4i", 0, 0.5, 0.2497], ["O", "4l", 0.2501, 0, 0], ["O", "4m", 0.2526, 0, 0.5], ["O", "4n", 0.2499, 0.5, 0], ["O", "4o", 0.2473, 0.5, 0.5], ["O", "8r", 0.25, 0.25, 0.2504]], "relaxed_in": "r²SCAN+U (U = 2.3 eV on Co)", "starting_structure": "a calculated one from the Materials Project"}, "values": {"sites": {"Mg1": {"Vzz_1e21_V_per_m2": -0.148, "asymmetry": 0.0, "isotope": "25Mg", "quadrupole_coupling_size_MHz": 0.712, "highest_NQR_line_MHz": 0.214}, "Mg2": {"Vzz_1e21_V_per_m2": -0.146, "asymmetry": 0.05, "isotope": "25Mg", "quadrupole_coupling_size_MHz": 0.702, "highest_NQR_line_MHz": 0.21}, "Mg3": {"Vzz_1e21_V_per_m2": 0.139, "asymmetry": 0.05, "isotope": "25Mg", "quadrupole_coupling_size_MHz": 0.671, "highest_NQR_line_MHz": 0.201}, "Mg4": {"Vzz_1e21_V_per_m2": -0.023, "asymmetry": 0.12, "isotope": "25Mg", "quadrupole_coupling_size_MHz": 0.113, "highest_NQR_line_MHz": 0.034}, "Mg5": {"Vzz_1e21_V_per_m2": 0.061, "asymmetry": 0.17, "isotope": "25Mg", "quadrupole_coupling_size_MHz": 0.292, "highest_NQR_line_MHz": 0.087}, "Mg6": {"Vzz_1e21_V_per_m2": 0.155, "asymmetry": 0.38, "isotope": "25Mg", "quadrupole_coupling_size_MHz": 0.744, "highest_NQR_line_MHz": 0.217}, "Mg7": {"Vzz_1e21_V_per_m2": 0.059, "asymmetry": 0.27, "isotope": "25Mg", "quadrupole_coupling_size_MHz": 0.284, "highest_NQR_line_MHz": 0.084}, "Mg8": {"Vzz_1e21_V_per_m2": 0.067, "asymmetry": 0.06, "isotope": "25Mg", "quadrupole_coupling_size_MHz": 0.324, "highest_NQR_line_MHz": 0.097}, "Zn": {"Vzz_1e21_V_per_m2": 0.094, "asymmetry": 0.01, "isotope": "67Zn", "quadrupole_coupling_size_MHz": 0.278, "highest_NQR_line_MHz": 0.084}, "Co": {"Vzz_1e21_V_per_m2": 10.7, "asymmetry": 0.03, "Vzz_axis": "at 55° to its shortest bond (to O)", "isotope": "59Co", "quadrupole_coupling_size_MHz": 108, "highest_NQR_line_MHz": 23.2}, "O1": {"Vzz_1e21_V_per_m2": 1.75, "asymmetry": 0.0, "isotope": "17O", "quadrupole_coupling_size_MHz": 1.08, "highest_NQR_line_MHz": 0.324}, "O2": {"Vzz_1e21_V_per_m2": 1.69, "asymmetry": 0.32, "isotope": "17O", "quadrupole_coupling_size_MHz": 1.05, "highest_NQR_line_MHz": 0.308}, "O3": {"Vzz_1e21_V_per_m2": -0.044, "asymmetry": 0.11, "isotope": "17O", "quadrupole_coupling_size_MHz": 0.027, "highest_NQR_line_MHz": 0.008}, "O4": {"Vzz_1e21_V_per_m2": -0.06, "asymmetry": 0.59, "isotope": "17O", "quadrupole_coupling_size_MHz": 0.037, "highest_NQR_line_MHz": 0.01}, "O5": {"Vzz_1e21_V_per_m2": 1.79, "asymmetry": 0.02, "isotope": "17O", "quadrupole_coupling_size_MHz": 1.1, "highest_NQR_line_MHz": 0.331}, "O6": {"Vzz_1e21_V_per_m2": -0.056, "asymmetry": 0.63, "isotope": "17O", "quadrupole_coupling_size_MHz": 0.035, "highest_NQR_line_MHz": 0.01}, "O7": {"Vzz_1e21_V_per_m2": 1.71, "asymmetry": 0.32, "isotope": "17O", "quadrupole_coupling_size_MHz": 1.06, "highest_NQR_line_MHz": 0.312}, "O8": {"Vzz_1e21_V_per_m2": 0.06, "asymmetry": 0.95, "isotope": "17O", "quadrupole_coupling_size_MHz": 0.037, "highest_NQR_line_MHz": 0.01}}}, "ground_state": {"method": "r²SCAN+U", "program": "dft", "energy_above_hull_meV_per_atom": 3, "magnetic_order": "ferromagnetic", "kind_of_order_is_decided_in_this_method": false}, "notes_on_the_results": {"notes": ["By Löwdin's projections, Co's d orbitals hold 7.28 electrons, and dxy + dx²−y² − (dxz + dyz)/2 − dz² is +0.41, with z along the axis of Vzz. These counts move charge from anions to cations, so they compare only between sites with like neighbours, and to about 0.03 electron. A positive imbalance makes Vzz more positive, but uneven p orbitals, which aren't counted, often outweigh it.", "The gradients are those of the magnetic state, whose order, uneven filling of the orbitals or slight distortion can give a site a gradient or an asymmetry that the structure's symmetry forbids. Where it makes a site's atoms differ, the largest is given. Vzz runs from −0.05 to +0.06 at O8. An NQR line leaves out the hyperfine field of that order, which would split it.", "Where the asymmetry is near 1, Vzz's sign and axis say little.", "The remaining notes are on the crystal's structure and ground state.", "The magnetic order is undecided, since the lowest states are too close to rank with confidence. The spins lie 8.4 Å or more apart and hardly couple, so they would be paramagnetic at all but the lowest temperatures.", "The electrons with a U may settle in several states, and this is the lowest that a search found in this cell."]}, "run_times": {"this_property": ["r²SCAN+U single point with electric field gradients (64 atoms, 96 k-points, spin-polarised): 86 s on 16 vCPUs (AMD EPYC).", "r²SCAN+U single point (64 atoms, 96 k-points, spin-polarised): 4.2 min on 16 vCPUs (Intel Xeon).", "Together these used 90 vCPU-minutes."]}}